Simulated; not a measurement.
{"formula": "Rb2Pa(BO3)2", "space_group": "R-3m", "property": "refractive index and optical absorption", "method": {"name": "r²SCAN by independent particles, moved to HSE06's gap, without excitons, local fields, phonons or spin–orbit coupling", "program": "dft", "known_error": "We have no test on magnets, and in our tests on 54 other crystals with direct gaps over 1.2 eV, it missed the refractive index measured below the gap by 3% on average."}, "notes": ["Spin–orbit coupling, which is left out, splits a partly filled f shell, and may change the gap and this spectrum markedly.", "The onsets share the error of HSE06's gap. We have no test on such magnets, and in our tests on four magnetic dioxides of actinides HSE06 missed the measured gap by 0.3 eV on average.", "The remaining notes are on the crystal's structure and ground state.", "Few compounds of Pa have been made, so a missing competing phase is likelier than usual.", "A partly filled 5f shell has several states in r²SCAN, and a calculation can end in one that is up to 0.1 eV per atom above the lowest, with another gap and another ranking of the magnetic orders.", "r²SCAN puts the filled 5f levels of protactinium too high and the empty ones too low, so the real gap may be much wider than r²SCAN's, as it was by 1.5 to 2 eV in our tests of three dioxides.", "With spin–orbit coupling a gap in r²SCAN is usually too narrow, so it needn't be nearer the real one than the gap without.", "r²SCAN can choose the wrong magnetic order, or give one to a crystal that really has none."], "caution": "Some of these results are doubtful; see the notes after them.", "values": {"refractive_index_at_long_wavelengths": 1.7, "electronic_permittivity": 2.89, "refractive_index_at_589_nm": 1.72, "refractive_index_at_589_nm_by_polarisation": {"across c": 1.74, "along c": 1.67}, "birefringence_at_long_wavelengths": 0.068, "birefringence_at_589_nm": 0.071, "abbe_number": 43, "onset_of_direct_absorption_at_1_per_μm_eV": 3.75, "onset_above_band_gap_eV": 0.91, "onset_of_direct_absorption_at_10_per_μm_eV": 6.97, "direct_absorption_at_589_nm_per_μm": 0, "efficiency_of_an_ideal_solar_cell_0.5_μm_thick_by_direct_absorption_percent": 1.3}, "structure": {"cell": {"a": 5.553, "c": 18.915}, "sites": [["Rb", "6c", 0, 0, 0.2086], ["Pa", "3a", 0, 0, 0], ["B", "6c", 0, 0, 0.4047], ["O", "18h", 0.1436, 0.8564, 0.5951]], "relaxed_in": "r²SCAN", "starting_structure": "a calculated one from the Alexandria database"}, "ground_state": {"method": "r²SCAN", "program": "dft", "energy_above_hull_meV_per_atom": 15, "magnetic_order": "antiferromagnetic", "kind_of_order_is_decided_in_this_method": false}, "notes_on_the_results": {"notes": ["Every transition is moved up by 1.57 eV, which makes the least direct gap 2.90 eV, as in HSE06. The band gap in HSE06 is 2.84 eV, and without phonons nothing is absorbed between the two.", "The transition across r²SCAN's least direct gap is forbidden or nearly so: its Kane energy 2|p|²/m is under 0.01 eV. No transition at that point up to 3.0 eV higher has a mean Kane energy of 1 eV.", "Direct absorption that is under 1 per μm, but can still matter in a thick piece, begins at the least direct gap of 2.90 eV.", "Some polarisation reaches 1 per μm at 3.69 eV, and at 3.79 eV all of them do, a spread of 0.10 eV. By axis, it is first reached at 3.76 eV across c and 3.74 eV along c.", "Up to 10 eV, the mean ε₂, smoothed by 0.1 eV, has peaks of 0.36 at 4.9 eV, 1.2 at 7.5 eV and 3.0 at 8.8 eV.", "Sunlight (AM1.5G) offers 2.8 mA/cm² above the band gap of 2.84 eV, of which a film 500 nm thick on a mirror, with no reflection at its front, absorbs 0.6 by direct transitions. With only the radiative loss of a perfect absorber with that gap, a film's efficiency would be 1.3%. That is as uncertain as the absorption near the edge.", "The shift exceeds the gap that it corrects, so the strength of the absorption near the edge is uncertain. Where that absorption is strong, the index is uncertain too, even at long wavelengths. In a magnet one shift for all transitions is crude, and those within an ion's own shell, which colour many such crystals, are missing. With Pa, spin–orbit coupling could lower the edge by anything from almost nothing to about 1.2 eV, and no value from this spectrum is corrected for that. If p, d or f levels of Pa form a band edge, spin–orbit coupling mixes them, which can brighten a weak or forbidden transition, though not one that parity forbids, and can shrink the spread between polarisations. r²SCAN misplaces the f levels of Pa, so the transitions from or to them are unreliable.", "The order of its spins splits polarisations that the given structure makes alike, so the spread of the onsets is unsure, and the birefringence may owe something to that order.", "The remaining notes are on the crystal's structure and ground state.", "The ground state's moments on protactinium are the spins alone, without the orbital moments that spin–orbit coupling brings. The real moments on protactinium, and their order, may be quite different, or they may vanish.", "The magnetic order is undecided, since the lowest states are too close to rank with confidence.", "The gap depends on the order: in r²SCAN and on the same k-points, another state, with a net moment of 1.0 μB per formula unit, has a gap that is 0.17 eV narrower."]}, "run_times": {"this_property": ["HSE06 single point with band energies, 2 runs (22 atoms, 24 k-points, bands at 5 k-points, spin-polarised): 3.5 to 3.8 min each on 16 vCPUs (Intel Xeon).", "PBEsol+U single point, 2 runs (22 atoms, 8 k-points, spin-polarised): 16 to 18 s each on 4 vCPUs (Intel Xeon).", "PBEsol+U search for the lowest filling of the orbitals (22 atoms, 8 k-points, spin-polarised, light settings): 8 s on 4 vCPUs (Intel Xeon).", "r²SCAN single point with independent-particle optics, 2 runs (22 atoms, 144 k-points, spin-polarised): 30 s (1 k-point for the optics, 53 empty bands) and 8.4 min (95 empty bands, k·p interpolation between the k-points) on 16 vCPUs (AMD EPYC).", "Together these used 4.4 vCPU-hours."]}}